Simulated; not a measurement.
{"formula": "(NH4)4(H6TeO6)2(P4O12)·2H2O", "space_group": "P-1", "property": "relaxed structure and formation energy", "method": {"name": "r²SCAN+rVV10", "program": "dft", "known_error": "On molecular and organic crystals with hydrogen in our tests, none with a Hubbard U, it put 14 formation energies 0.1 eV per atom below their measured enthalpies, and made volumes 5% too small, on average. Its competing phases and elements may have used any of our builds. Put on one zero, their energies agreed within 0.13 meV per atom in nine of ten, but about one magnetic run in fifty ended in another state."}, "notes": ["The values with spin–orbit coupling rest on a further run, with no atom moved. All the others leave it out.", "The hull is built from a list of measured and predicted phases of these elements, in the same method. Most of those were relaxed by a learned potential and then loosely by DFT, which in a few left the potential's cell as it was.", "The formation energy leaves out zero-point energy, which matters with so much hydrogen, and in our tests those of compounds rich in N–H bonds lay 0.06 to 0.19 eV per atom below their measured enthalpies.", "The cohesive energy is relative to free atoms, and not to free molecules.", "A label such as N1 counts that element's sites, in the structure's order.", "Our list of phases has no other structure of this formula, so none was compared.", "In a crystal of molecules, the gap in r²SCAN+rVV10 was typically 35 to 45% narrower than by G₀W₀ in our tests."], "values": {"formation_energy_eV_per_atom": -1.212, "energy_above_hull_meV_per_atom": 40, "cohesive_energy_eV_per_atom": 3.96, "band_gap_eV": 4.9, "gap_is_direct": true, "least_direct_gap_eV": 4.9, "density_g_per_cm3": 2.29, "volume_Å3_per_atom": 9.4, "magnetic_order": "none", "formation_energy_with_spin_orbit_eV_per_atom": -1.21, "band_gap_with_spin_orbit_eV": 4.91, "least_direct_gap_with_spin_orbit_eV": 4.91, "dimensions_of_bonding": 0, "is_polar": false, "nearest_neighbours_Å": {"H–O": 0.98, "N–H": 1.03, "P–O": 1.48, "Te–O": 1.91}, "neighbours": {"N1 and N2": "4 H at 1.03 to 1.04 Å", "H1, H3, H6, H9, H12, H14, H15 and H16": "1 O at 0.98 to 1.00 Å, facing 1 O at 1.60 to 1.73 Å (O–H···O 166 to 179°)", "H2, H4, H5, H7, H8, H10, H11 and H13": "1 N at 1.03 to 1.04 Å, facing 1 O at 1.77 to 1.93 Å (N–H···O 151 to 173°)", "P1 and P2": "4 O at 1.48 to 1.61 Å", "Te": "6 O (2 at 1.91 and 4 at 1.93 Å) [TeO₆ octahedron, angles 85 to 94°]", "O1, O5, O9 and O11": "1 P at 1.48 to 1.50 Å", "O2, O4, O6, O8, O12 and O13": "1 H at 0.99 to 1.00 Å and 1 Te at 1.91 to 1.93 Å", "O3": "2 H at 0.98 and 0.99 Å (104° apart)", "O7 and O10": "2 P at 1.60 to 1.61 Å (126 to 137° apart)"}, "lowest_mixture_of_other_formulas": [{"formula": "NH4(H3PO4)(H2PO4)", "space_group": "P2_1/c", "share_of_atoms": 0.495, "formation_energy_eV_per_atom": -1.438, "structure_is_from": "the Materials Project"}, {"formula": "H2O", "space_group": "R-3", "share_of_atoms": 0.371, "formation_energy_eV_per_atom": -1.067, "structure_is_from": "the Materials Project"}, {"formula": "P2Te4O13", "space_group": "P2_1/c", "share_of_atoms": 0.088, "formation_energy_eV_per_atom": -1.596, "structure_is_from": "the Materials Project"}, {"formula": "N2", "space_group": "P4_2/mnm", "share_of_atoms": 0.034, "formation_energy_eV_per_atom": -0.047, "structure_is_from": "the Materials Project"}, {"formula": "Te", "share_of_atoms": 0.011}], "energy_above_that_mixture_meV_per_atom": 40}, "measured": ["Measured: volume 9.59 Å³/atom (diffraction)."], "structure": {"cell": {"a": 7.35, "b": 8.398, "c": 11.702, "alpha": 103.34, "beta": 90.9, "gamma": 113.62}, "sites": [["N", "2i", 0.1466, 0.3359, 0.4183], ["N", "2i", 0.2211, 0.3807, 0.0433], ["H", "2i", 0.0283, 0.0705, 0.7906], ["H", "2i", 0.0265, 0.3332, 0.3697], ["H", "2i", 0.0734, 0.4182, 0.7471], ["H", "2i", 0.083, 0.3453, 0.0729], ["H", "2i", 0.0939, 0.3078, 0.4962], ["H", "2i", 0.1678, 0.9345, 0.8693], ["H", "2i", 0.1903, 0.239, 0.3735], ["H", "2i", 0.204, 0.2871, 0.9639], ["H", "2i", 0.2562, 0.1696, 0.7879], ["H", "2i", 0.2758, 0.5078, 0.03], ["H", "2i", 0.2644, 0.4618, 0.4377], ["H", "2i", 0.3277, 0.7124, 0.6183], ["H", "2i", 0.3174, 0.3719, 0.104], ["H", "2i", 0.3639, 0.0333, 0.2018], ["H", "2i", 0.4357, 0.8392, 0.048], ["H", "2i", 0.4642, 0.5041, 0.7402], ["P", "2i", 0.2148, 0.9086, 0.3889], ["P", "2i", 0.4496, 0.2007, 0.5888], ["Te", "2i", 0.3322, 0.7237, 0.8342], ["O", "2i", 0.0577, 0.7278, 0.3855], ["O", "2i", 0.1337, 0.4886, 0.8289], ["O", "2i", 0.1578, 0.1071, 0.8367], ["O", "2i", 0.1519, 0.8243, 0.8954], ["O", "2i", 0.1908, 0.0078, 0.3028], ["O", "2i", 0.23, 0.7048, 0.676], ["O", "2i", 0.2461, 0.0331, 0.5216], ["O", "2i", 0.4163, 0.7246, 0.9916], ["O", "2i", 0.3961, 0.2908, 0.6998], ["O", "2i", 0.4296, 0.9058, 0.3747], ["O", "2i", 0.4479, 0.6905, 0.4937], ["O", "2i", 0.4655, 0.0358, 0.1472], ["O", "2i", 0.472, 0.3624, 0.2265]], "relaxed_in": "r²SCAN+rVV10", "before_relaxation": {"source": "a calculated one from the Materials Project", "space_group": "P-1", "cell": {"a": 7.572, "b": 8.657, "c": 11.906, "alpha": 104.06, "beta": 90.65, "gamma": 114.71}, "sites": [["N", "2i", 0.1444, 0.3375, 0.4209], ["N", "2i", 0.2203, 0.3627, 0.0474], ["H", "2i", 0.0154, 0.0566, 0.7825], ["H", "2i", 0.0223, 0.3277, 0.3731], ["H", "2i", 0.0551, 0.4117, 0.745], ["H", "2i", 0.0812, 0.3033, 0.0729], ["H", "2i", 0.0968, 0.312, 0.4993], ["H", "2i", 0.1599, 0.9279, 0.8584], ["H", "2i", 0.1896, 0.2437, 0.3776], ["H", "2i", 0.2216, 0.2765, 0.9699], ["H", "2i", 0.2433, 0.1552, 0.7802], ["H", "2i", 0.243, 0.4819, 0.0325], ["H", "2i", 0.2587, 0.4652, 0.4373], ["H", "2i", 0.3237, 0.7069, 0.6173], ["H", "2i", 0.3263, 0.3783, 0.1116], ["H", "2i", 0.3768, 0.0473, 0.2077], ["H", "2i", 0.4194, 0.8434, 0.0467], ["H", "2i", 0.4434, 0.4886, 0.7422], ["P", "2i", 0.2202, 0.9161, 0.3892], ["P", "2i", 0.4593, 0.2023, 0.5934], ["Te", "2i", 0.3188, 0.7159, 0.8332], ["O", "2i", 0.054, 0.7413, 0.3835], ["O", "2i", 0.1106, 0.4867, 0.8273], ["O", "2i", 0.1442, 0.0908, 0.827], ["O", "2i", 0.1448, 0.823, 0.8892], ["O", "2i", 0.2065, 0.0213, 0.3075], ["O", "2i", 0.2246, 0.6944, 0.6729], ["O", "2i", 0.2583, 0.036, 0.523], ["O", "2i", 0.3956, 0.7261, 0.9929], ["O", "2i", 0.4013, 0.2842, 0.7044], ["O", "2i", 0.4252, 0.9035, 0.3717], ["O", "2i", 0.4355, 0.6854, 0.4844], ["O", "2i", 0.4696, 0.0478, 0.1485], ["O", "2i", 0.4943, 0.3785, 0.2236]]}}, "notes_on_the_results": {"notes": ["DFT reaches this structure both by itself and after a learned potential has taken the relaxation's first steps. No distortion of lower symmetry was looked for, except any that an order of spins or orbitals brings, so the crystal may be unstable against one.", "Through its 4 O, each P shares corners with 2 P (P–O–P 126 to 137°). Through its 6 O, Te shares no corner. That count leaves out N.", "The strongest bonds, judged by their lengths, form separate P₄O₁₂, H₆TeO₆, NH₄ and H₂O groups, and the shortest contact between those is H–O at 1.60 Å. Between atoms other than H it is O–O at 2.59 Å.", "The formation energy is relative to N₂ molecules, H₂ molecules, black P (measured enthalpies usually start from red P or else from white P, which lies higher), trigonal Te and O₂ molecules.", "The relaxed crystal is itself among the listed phases, one from the Materials Project, and the Materials Project or the COD lists a sample in its space group.", "No moments survive from a start with parallel spins.", "The band gap is direct, at Γ. The valence bands are as high at the zone-boundary point k = (0, 0.5, −0.5), to within 0.01 eV. Here k is in the reciprocal axes of the conventional cell."]}, "run_times": {"relaxation_and_ground_state": ["The learned potential PET-MAD, first guess at the structure, which DFT may not use (68 atoms): 52 s on 4 vCPUs (AMD EPYC).", "r²SCAN+rVV10 single point, 3 runs (68 atoms): from 13 s (12 k-points) to 51 s (18 k-points, spin-polarised) on 16 vCPUs (Intel Xeon), summing to 93 s.", "r²SCAN+rVV10 relaxation, 4 runs (68 atoms): from 17 s (12 k-points, 8 steps) to 2.9 min (18 k-points, 11 steps) on 16 vCPUs (Intel Xeon), summing to 4.4 min.", "r²SCAN+rVV10 single point with band energies, 2 runs (68 atoms, 18 k-points): 34 s (bands at 45 k-points) and 54 s (bands at 95 k-points) on 16 vCPUs (Intel Xeon).", "r²SCAN+rVV10+SOC single point with band energies (68 atoms, 12 k-points, bands at 12 k-points): 28 s on 16 vCPUs (AMD EPYC).", "Together these used 2.2 vCPU-hours."]}}